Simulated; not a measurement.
{"material": "amorphous SiO₂/largely crystalline HfO₂ with an oxide layer of 75% Dy and 25% Ti", "family": "dipole layers between amorphous silica and largely crystalline hafnia", "design": {"dopant": "Dy", "codopant": "Ti", "share": 25}, "added_cations_1e14_per_cm2": {"Dy": 5.44, "Ti": 1.81}, "method": "Learned potentials made this structure. NEP89 quenched the two films, and PET-MAD relaxed them, and then, with every mass set to 25 u, melted the middle of the stack at 5000 K, held it at 3200 K for 4.5 ps, cooled it to 1400 K in 9 ps and then to 100 K, and relaxed it. r²SCAN in our DFT code at 500 eV (PAW, Γ point, dipole correction) then relaxed it for up to 12 steps, towards 0.12 eV/Å. Atoms tagged 0 stayed where the potentials put them, and those tagged 2 moved as one body. The undoped stacks' and crystalline oxides' values were calculated beforehand in our DFT code, with the same PAW files. A threshold shift is the vacuum step of a blank, which is the same stack with a layer of HfO₂, less this stack's. The learned potential is poor for open 4f shells, so it melted Y in place of Dy, and only the DFT relaxation tells the two apart. There Dy is trivalent, with its 4f electrons held in the core, so their levels are left out of the gap.", "check_against_measurements": "This method missed its check: for six elements, differences between mean shifts were 0.32 V off, where 0.25 was allowed and predicting no change gives 0.44. That supports a large change's direction, and not its size. The other quantities are unchecked. Measured with Dy alone, in other stacks: about −0.25 V from a 1 nm cap, of which an unknown share reached the interface (Van Elshocht et al., Journal of Vacuum Science and Technology B 27, 209, 2009). Measured with Ti alone, in other stacks: about +0.25 V for 1 nm of its oxide (Maeng et al., Applied Physics Letters 96, 082905, 2010).", "limits": "There is no silicon channel, gate metal or fixed charge, and the layer was put at the interface by hand. The potentials have no explicit long-range electrostatics. PET-MAD's energies favour large dipoles more than r²SCAN's do, so it probably exaggerates differences between layers. The slab's free faces can set its gap. The melt's height is fixed by an assumed volume for each oxide, which the added thickness mostly repeats.", "note": "This is one small glass. Its step scatters from glass to glass by 0.6 to 1.2 V, depending on the layer, so only the mean of many is a prediction. A state's shares are as our DFT code divides it among the atoms, and another division would give other shares.", "caution": "Some of these results are doubtful; see the notes after them.", "zero_of_the_shifts": "The blank only adds HfO₂ to HfO₂, which should shift nothing, yet its vacuum step lies 0.26 ± 0.05 V from that of the stack with no layer, for an unknown cause. So the zero of these shifts is unsure by about that much, and those from the blank were mostly more negative than the measured ones. This layer's mean shift is negative from the blank and positive from the stack with no layer, so the calculation doesn't show which way it moves a threshold.", "threshold_shift_of_all_cells_V": {"mean": -0.188, "standard_error": 0.069, "cells": 127, "mean_from_the_stack_with_no_layer": 0.077}, "r2SCAN": {"vacuum_step_hafnia_less_silica_eV": -1.939, "slab_gap_eV": 3.928, "highest_filled_state_shares": {"O": 0.95, "Si": 0.03, "Hf": 0.0, "Dy": 0.01, "Ti": 0.0}, "lowest_empty_state_shares": {"O": 0.22, "Si": 0.0, "Hf": 0.07, "Dy": 0.01, "Ti": 0.69}, "threshold_shift_V": 0.94, "largest_force_left_eV_per_angstrom": 0.083, "dopants": {"Dy": {"effective_coordination_number": 5.1, "oxygen_bond_angstrom": 2.253, "share_of_its_oxygens_on_Si": 0.48, "share_of_its_oxygens_on_Hf": 0.44}, "Ti": {"effective_coordination_number": 3.78, "oxygen_bond_angstrom": 1.828, "share_of_its_oxygens_on_Si": 0.0, "share_of_its_oxygens_on_Hf": 0.62}}, "Si_O_Si_bridges": 42, "oxygens_on_one_Si": 12, "O_O_bonds": 0}, "structure_from_the_learned_potentials": {"cell_angstrom": [10.5, 10.5, 29.0], "elements": "O O Si Si Si Si O Si O O O Si O O O O O O O O Si Si Si Si O O O O O O O Si O O O O O O Si O Si O O O Si Si Si Si O O Si Si Si O O O Si O O O O O O Si Si Si O O O O O O Hf O O O Hf O Hf O O Hf Hf O Hf O O O O Hf O Hf Hf O O O O O O O O O O O O O O O O Hf O O Hf Hf O Hf O O O O Hf Hf Hf O Hf Hf Hf Hf O O O O O O Hf O O O O Hf Hf O O Hf O O O O O Dy Ti O O O Dy Dy O Dy Dy Dy O Ti O O O", "tags": "010000111110011101010010010000100010011011011011111011111011000100110000112111222221222122211122112221212111111212222112121212211211222112112121111111111111111111111", "positions_angstrom": [[1.488, 1.186, 6.83], [3.389, 1.495, 9.591], [5.208, 3.607, 6.174], [2.001, 6.512, 8.395], [0.108, 1.765, 7.524], [2.524, 10.424, 6.604], [9.762, 5.335, 11.934], [1.902, 5.144, 14.872], [6.424, 2.004, 11.508], [5.505, 9.263, 12.745], [1.5, 3.855, 13.99], [10.142, 4.735, 7.824], [2.964, 9.984, 8.123], [1.635, 0.036, 10.757], [4.672, 9.719, 10.188], [3.436, 5.511, 14.485], [0.076, 7.246, 5.03], [10.207, 0.419, 12.463], [6.92, 10.474, 6.043], [7.334, 9.676, 10.982], [5.449, 0.636, 6.376], [6.545, 5.991, 6.316], [5.854, 5.894, 11.273], [3.738, 6.014, 6.039], [5.057, 3.62, 7.79], [6.774, 3.598, 9.443], [7.717, 6.801, 5.56], [5.443, 2.107, 5.697], [2.614, 6.814, 5.206], [1.752, 9.341, 5.672], [2.158, 7.256, 9.795], [5.653, 4.68, 8.854], [9.348, 0.839, 7.015], [1.266, 7.563, 7.399], [9.757, 9.694, 10.112], [9.539, 5.99, 7.004], [3.376, 6.123, 7.624], [3.229, 8.337, 11.932], [8.832, 4.795, 10.755], [9.103, 8.836, 6.145], [4.711, 8.716, 11.456], [0.601, 1.816, 9.097], [10.342, 3.314, 7.044], [1.772, 2.667, 11.392], [7.432, 2.446, 10.335], [9.23, 7.217, 5.96], [6.689, 1.942, 13.138], [7.12, 9.545, 12.614], [4.841, 5.153, 10.149], [9.244, 4.754, 9.189], [1.847, 1.563, 10.197], [4.172, 0.146, 9.002], [2.015, 7.402, 11.414], [7.42, 5.631, 10.959], [0.649, 8.297, 11.863], [7.263, 0.45, 13.423], [0.277, 9.895, 11.373], [7.96, 9.428, 8.24], [5.356, 2.561, 13.814], [8.011, 1.197, 9.507], [6.523, 4.466, 5.748], [3.907, 4.44, 5.611], [3.986, 0.092, 5.857], [8.241, 10.09, 9.722], [1.427, 7.761, 5.782], [8.323, 10.082, 6.813], [5.376, 5.248, 12.65], [5.548, 7.424, 10.973], [5.176, 6.732, 5.849], [1.083, 5.178, 8.435], [6.45, 5.825, 7.966], [5.37, 0.556, 7.996], [7.446, 1.86, 19.829], [5.823, 8.168, 20.19], [7.508, 4.214, 22.147], [2.035, 0.464, 16.776], [5.848, 9.649, 18.773], [1.939, 5.164, 16.524], [7.509, 7.995, 23.526], [0.513, 6.748, 21.945], [4.008, 4.22, 22.157], [5.759, 5.33, 22.43], [4.007, 7.998, 23.532], [9.208, 5.649, 20.304], [5.759, 0.086, 22.439], [0.509, 4.219, 22.156], [9.258, 1.449, 23.919], [7.4, 3.239, 18.248], [2.258, 1.454, 23.926], [4.008, 2.75, 23.55], [5.759, 1.451, 23.917], [0.569, 7.196, 19.93], [7.556, 6.991, 19.838], [2.176, 2.933, 20.041], [2.259, 9.146, 23.963], [2.258, 3.898, 23.97], [3.923, 3.241, 18.249], [2.108, 5.936, 12.015], [9.255, 3.894, 23.968], [0.511, 9.473, 22.147], [4.001, 1.5, 21.963], [4.333, 8.362, 18.148], [2.257, 6.703, 23.91], [9.266, 8.172, 20.097], [7.507, 1.496, 21.961], [9.284, 2.836, 20.045], [10.36, 1.9, 15.213], [5.833, 5.605, 20.137], [7.635, 5.901, 18.058], [5.703, 4.342, 18.419], [2.379, 8.122, 16.552], [3.996, 6.749, 21.946], [0.682, 7.141, 16.651], [0.51, 7.996, 23.531], [5.761, 9.142, 23.958], [2.259, 0.092, 22.444], [7.509, 9.469, 22.14], [4.21, 0.365, 18.351], [9.345, 7.811, 16.214], [4.007, 9.473, 22.147], [2.559, 9.546, 18.142], [0.508, 2.749, 23.551], [3.934, 1.78, 19.791], [9.26, 6.699, 23.898], [9.153, 9.65, 18.665], [9.258, 5.33, 22.43], [2.258, 5.336, 22.435], [4.083, 7.067, 19.858], [9.309, 0.296, 20.333], [5.762, 3.896, 23.969], [2.378, 8.176, 19.851], [2.136, 0.362, 20.011], [5.757, 6.702, 23.897], [0.51, 1.501, 21.964], [7.508, 2.747, 23.547], [2.224, 5.637, 20.267], [0.484, 8.661, 18.255], [9.257, 9.139, 23.956], [3.927, 5.79, 18.308], [0.482, 1.734, 19.837], [9.26, 0.086, 22.44], [5.77, 0.378, 20.366], [7.507, 6.742, 21.943], [2.298, 4.433, 18.569], [10.25, 0.785, 18.063], [0.784, 6.374, 14.72], [7.46, 0.422, 18.396], [0.699, 3.141, 17.979], [8.072, 5.839, 14.952], [3.175, 4.18, 12.441], [7.656, 6.947, 16.377], [0.453, 5.969, 18.319], [6.148, 7.691, 15.914], [7.512, 8.428, 18.251], [9.489, 6.872, 13.427], [4.228, 6.752, 16.259], [5.638, 4.939, 16.471], [6.35, 4.43, 14.477], [10.17, 2.488, 13.094], [9.252, 4.364, 18.524], [8.718, 3.168, 11.083], [0.691, 1.635, 16.697], [7.889, 2.962, 13.638], [5.67, 2.867, 20.015], [8.087, 8.403, 13.152]]}, "structure_after_r2SCAN": {"cell_angstrom": [10.5, 10.5, 29.0], "elements": "O O Si Si Si Si O Si O O O Si O O O O O O O O Si Si Si Si O O O O O O O Si O O O O O O Si O Si O O O Si Si Si Si O O Si Si Si O O O Si O O O O O O Si Si Si O O O O O O Hf O O O Hf O Hf O O Hf Hf O Hf O O O O Hf O Hf Hf O O O O O O O O O O O O O O O O Hf O O Hf Hf O Hf O O O O Hf Hf Hf O Hf Hf Hf Hf O O O O O O Hf O O O O Hf Hf O O Hf O O O O O Dy Ti O O O Dy Dy O Dy Dy Dy O Ti O O O", "tags": "010000111110011101010010010000100010011011011011111011111011000100110000112111222221222122211122112221212111111212222112121212211211222112112121111111111111111111111", "positions_angstrom": [[1.488, 1.186, 6.83], [3.398, 1.496, 9.595], [5.208, 3.607, 6.174], [2.001, 6.512, 8.395], [0.108, 1.765, 7.524], [2.524, 10.424, 6.604], [9.775, 5.264, 11.908], [1.843, 5.135, 14.749], [6.438, 1.954, 11.504], [5.487, 9.346, 12.699], [1.462, 3.836, 13.884], [10.142, 4.735, 7.824], [2.964, 9.984, 8.123], [1.656, 0.015, 10.734], [4.658, 9.685, 10.164], [3.367, 5.509, 14.356], [0.076, 7.246, 5.03], [10.183, 0.413, 12.384], [6.92, 10.474, 6.043], [7.362, 9.679, 10.971], [5.449, 0.636, 6.376], [6.545, 5.991, 6.316], [5.851, 5.888, 11.271], [3.738, 6.014, 6.039], [5.057, 3.62, 7.79], [6.757, 3.599, 9.468], [7.717, 6.801, 5.56], [5.443, 2.107, 5.697], [2.614, 6.814, 5.206], [1.752, 9.341, 5.672], [2.188, 7.284, 9.776], [5.653, 4.68, 8.854], [9.348, 0.839, 7.015], [1.266, 7.563, 7.399], [9.778, 9.684, 10.052], [9.539, 5.99, 7.004], [3.376, 6.123, 7.624], [3.228, 8.307, 11.953], [8.82, 4.761, 10.733], [9.103, 8.836, 6.145], [4.696, 8.718, 11.452], [0.599, 1.808, 9.098], [10.342, 3.314, 7.044], [1.749, 2.647, 11.372], [7.417, 2.419, 10.321], [9.23, 7.217, 5.96], [6.731, 1.91, 13.133], [7.113, 9.548, 12.592], [4.837, 5.172, 10.138], [9.226, 4.755, 9.173], [1.849, 1.544, 10.18], [4.172, 0.146, 9.002], [2.007, 7.404, 11.388], [7.426, 5.618, 10.99], [0.636, 8.289, 11.819], [7.311, 0.426, 13.428], [0.281, 9.885, 11.322], [7.96, 9.428, 8.24], [5.409, 2.514, 13.827], [8.001, 1.191, 9.472], [6.523, 4.466, 5.748], [3.907, 4.44, 5.611], [3.986, 0.092, 5.857], [8.255, 10.089, 9.705], [1.427, 7.761, 5.782], [8.323, 10.082, 6.813], [5.35, 5.212, 12.623], [5.564, 7.426, 11.02], [5.176, 6.732, 5.849], [1.083, 5.178, 8.435], [6.45, 5.825, 7.966], [5.37, 0.556, 7.996], [7.379, 1.816, 19.639], [5.763, 8.142, 20.012], [7.427, 4.173, 21.958], [1.964, 0.44, 16.627], [5.781, 9.61, 18.584], [1.874, 5.145, 16.392], [7.427, 7.954, 23.337], [0.432, 6.707, 21.755], [3.927, 4.179, 21.967], [5.678, 5.289, 22.241], [3.925, 7.957, 23.343], [9.116, 5.6, 20.121], [5.677, 0.045, 22.25], [0.427, 4.178, 21.967], [9.177, 1.408, 23.73], [7.323, 3.198, 18.078], [2.176, 1.413, 23.737], [3.927, 2.709, 23.361], [5.677, 1.41, 23.727], [0.509, 7.183, 19.755], [7.492, 6.951, 19.655], [2.098, 2.899, 19.88], [2.177, 9.105, 23.774], [2.177, 3.857, 23.78], [3.841, 3.198, 18.084], [2.061, 5.919, 11.943], [9.173, 3.853, 23.779], [0.43, 9.432, 21.957], [3.919, 1.46, 21.774], [4.282, 8.313, 17.96], [2.176, 6.662, 23.72], [9.19, 8.138, 19.902], [7.426, 1.455, 21.772], [9.212, 2.802, 19.857], [10.318, 1.874, 15.048], [5.76, 5.57, 19.965], [7.57, 5.863, 17.881], [5.617, 4.295, 18.268], [2.319, 8.086, 16.398], [3.915, 6.708, 21.757], [0.616, 7.142, 16.503], [0.429, 7.955, 23.342], [5.679, 9.101, 23.769], [2.177, 0.051, 22.255], [7.427, 9.428, 21.951], [4.14, 0.321, 18.186], [9.299, 7.864, 16.059], [3.925, 9.432, 21.957], [2.506, 9.514, 17.957], [0.427, 2.708, 23.362], [3.856, 1.741, 19.612], [9.178, 6.658, 23.709], [9.083, 9.612, 18.464], [9.177, 5.289, 22.241], [2.177, 5.295, 22.246], [4.025, 7.045, 19.68], [9.231, 0.255, 20.14], [5.68, 3.855, 23.78], [2.323, 8.146, 19.673], [2.054, 0.328, 19.837], [5.675, 6.661, 23.708], [0.429, 1.46, 21.774], [7.427, 2.706, 23.358], [2.135, 5.608, 20.093], [0.433, 8.653, 18.099], [9.176, 9.098, 23.767], [3.854, 5.746, 18.155], [0.407, 1.696, 19.655], [9.178, 0.045, 22.25], [5.702, 0.341, 20.179], [7.425, 6.702, 21.753], [2.225, 4.395, 18.413], [10.154, 0.766, 17.873], [0.733, 6.363, 14.589], [7.389, 0.38, 18.21], [0.627, 3.111, 17.819], [8.105, 5.798, 14.884], [3.149, 4.184, 12.368], [7.628, 6.967, 16.246], [0.363, 5.955, 18.152], [6.094, 7.622, 15.729], [7.442, 8.376, 18.051], [9.452, 6.852, 13.332], [4.172, 6.71, 16.126], [5.544, 4.885, 16.338], [6.369, 4.399, 14.403], [10.19, 2.511, 12.946], [9.18, 4.325, 18.337], [8.72, 3.135, 11.04], [0.629, 1.614, 16.535], [7.924, 2.957, 13.573], [5.593, 2.825, 19.847], [8.007, 8.351, 13.129]]}, "notes_on_the_results": {"known_limit": "Where our DFT code holds a lanthanide's 4f shell in the core, it uses pslibrary's PAW files with an added f projector. That projector was set by agreement with VASP, so a repeat in VASP isn't wholly independent. "}, "run_times": ["melt and quench of 2 cells with the learned potential PET-MAD, 64 runs (165 atoms): 1,990 to 5,839 s each on 4 vCPUs (AMD EPYC, Intel Xeon).", "r²SCAN relaxation in our DFT code, 128 runs (165 atoms): 114 to 1,464 s each on 16 vCPUs (AMD EPYC, Intel Xeon).", "HSE06 single point in our DFT code, 4 runs (165 atoms): 517 to 882 s each on 16 vCPUs (AMD EPYC)."]}